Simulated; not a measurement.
{"property": "adsorption energy beyond DFT", "adsorbate": "SiCl4", "adsorbate_name": "silicon tetrachloride", "adsorbate_formula": "Cl4Si", "surface": "bare wurtzite ZnO(10-10)", "series": ["Adsorption of the chlorosilanes on bare wurtzite ZnO(10-10), changing the number of Cl", "Adsorption of the compounds SiX4 on bare wurtzite ZnO(10-10), changing the ligands", "Adsorption of the compounds MCl4 on bare wurtzite ZnO(10-10), changing the central atom M", "Adsorption of SiCl4 on the bare nonpolar faces of hexagonal semiconductors, changing the compound", "Adsorption of SiCl4 on bare oxides, changing the oxide", "Adsorption of SiCl4 on wurtzite ZnO(10-10), changing how the surface is ended"], "definition": "The energy of the slab with one adsorbate, less those of the relaxed clean slab and the free adsorbate, so that a negative one means binding. It has no zero-point, thermal or spin–orbit term.", "slab": "The slab was cut from the bulk crystal, with 4 bilayers, of which the lowest 2 are held. Its back is bare and relaxed. Its cell has 64 Zn and 64 O, and one adsorbate on one side, which is 0.75 per nm².", "structures": "A value beyond DFT is from single points on r²SCAN+rVV10's lattice and structures, and not at its own minimum. The structure with the adsorbate is the lowest found in which it stays whole, from poses that learned potentials proposed. Its Cl is near enough to the surface's Zn for a long or partial bond.", "methods": {"RPA": "Exact exchange and the RPA's correlation on PBEsol's orbitals, with PAW, cutoffs of 570 eV for the orbitals and 200 eV for the response, and the DFT code's own corrections for that cutoff and for the mesh. It takes the whole slab, without spin, in a cell 26 Å high, with the Γ point, and the free adsorbate in a box. rSE adds renormalised single excitations.", "the functionals": "Plane-wave PAW DFT, with a dipole correction and Gaussian smearing of 0.01 eV, extrapolated to none. r²SCAN+rVV10 relaxed the slabs at a cutoff of 570 eV with the Γ point. rev-vdW-DF2, RPBE-D3, HSE06-D3 and ωB97M-V are self-consistent single points on those structures, at 510 eV (570 for ωB97M-V). D3 is the dftd3 library's, with zero damping for RPBE and Becke–Johnson damping for HSE06. The free adsorbate is in a box, at Γ. The DFT code's cutoffs are the middle of a smooth edge, and its single points have its search for lower electronic states. The slab's runs have no spin, and that with the adsorbate was tested for a magnetic state."}, "known_errors": {"beyond DFT": "This sort of face and adsorbate is unchecked against measurements. Against 25 measured energies of small molecules on bare MgO, TiO₂ and ZnO, RPA+rSE erred by 0.15 eV (24%) on average, nearly all by binding too strongly, which met our marks; RPA erred by 0.09 eV (15%) on average, which met our marks; r²SCAN+rVV10 erred by 0.12 eV (20%) in the same cases. In 76 adsorptions on covalent faces, mostly weak ones (with a median of 0.4 eV), correcting a cluster to CCSD(T) moved RPA+rSE by 0.03 eV (6%) on average, and the RPA alone lay 0.09 eV (17%) from the result. In tests of convergence alone, a finer mesh or a higher response cutoff moved the RPA by 0.01 eV (1%) on average.", "the functionals": "Against 25 measured energies of small molecules on bare MgO, TiO₂ and ZnO, r²SCAN+rVV10 passed our check. It missed them by 0.12 eV on average (20% of their mean), always binding too strongly, and changes between like cases by 0.08 eV (23%). The other methods' errors in the energies were 9% in rev-vdW-DF2, 17% in RPBE-D3, 24% in HSE06-D3 and 19% in ωB97M-V. None of those adsorbates had Cl or Si, so this case counts as unchecked. In 76 adsorptions of molecules on silicon and, less often, its oxide and nitride, mostly weak ones, the mean differences from our values corrected to CCSD(T) were 8% (0.05 eV) for r²SCAN+rVV10, 10% for rev-vdW-DF2, 12% for ωB97M-V, 15% for RPBE-D3 and 17% for HSE06-D3. In 70 random cases, two searches that were at least as thorough as this one differed by over 0.05 eV in five (by up to 1.2 eV, or about 50%), and in a sixth only one of them found a minimum with the molecule whole. So a lower structure is missed in a few per cent or more. In 25 cases, 1.3 to 2 times the area moved the energy by 0.02 eV on average (1%), and 0.19 at most. In 27 cases on nine crystalline faces, a slab half as thick again moved it by 0.01 eV on average (1%) and 0.08 at most, but on rutile TiO₂(110) the thickness moved it by up to 0.3 eV (12%)."}, "notes": ["In r²SCAN+rVV10 the search also met a lower product of a reaction, so the whole adsorbate is at best metastable."], "adsorption_energy_eV": {"RPA+rSE": -0.67, "RPA": -0.46, "r²SCAN+rVV10": -0.72, "rev-vdW-DF2": -0.54, "RPBE-D3": -0.52, "HSE06-D3": -0.78, "ωB97M-V": -0.7}, "agreement": "All the methods agree on the sign.", "parts_of_RPA+rSE_eV": {"without_correlation": 0.56, "RPA_correlation": -1.02, "single_excitations": -0.21}, "structure": {"about": "In Å, from the slab's nearest atom, with z along the outward normal.", "cell_ang": [[12.903, 0.0, 0.0], [0.0, 10.392, 0.0], [0.0, 0.0, 30.0]], "adsorbate": ["Si 1.60 -0.20 3.41", "Cl 1.60 -0.78 5.34", "Cl 1.62 1.79 3.25", "Cl 3.23 -1.02 2.50", "Cl -0.06 -0.98 2.51"], "nearest_atoms_of_the_slab": ["Zn 0.00 0.00 0.00", "Zn 3.22 0.00 0.00", "O 3.23 -3.37 0.25", "O 0.00 -3.37 0.26", "O 3.22 1.84 0.25", "O 0.00 1.84 0.25", "O -1.61 -0.79 -0.70", "O 4.83 -0.79 -0.70", "O 1.61 -0.79 -0.70", "Zn 1.61 -2.75 -0.56", "Zn 4.84 -2.76 -0.57", "Zn -1.61 -2.76 -0.57", "Zn 1.61 2.42 -0.58"]}, "run_times": ["the RPA on PBEsol's orbitals, in the DFT code, 2 runs (128 to 133 atoms): 85 to 93 s each on one H200.", "the RPA on PBEsol's orbitals, for the free adsorbate, in the DFT code (5 atoms): 21 s on one H100."]}